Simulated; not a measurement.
{"subject": "Diffusion of one Si adatom on monolayer 1T-SnS₂", "series": ["Adatoms on monolayer 1T-SnS₂, in which the adatom changes", "Si adatoms on free-standing monolayers, in which the monolayer changes"], "substrate": "The cell has Sn₁₆S₃₂ and one adatom, in 14.62 × 14.62 Å at 60°, and is 18.4 Å high. The sheet is free-standing, with no atom held, and its unstrained r²SCAN+rVV10 lattice constant is 3.655 Å. The clean slab was relaxed in each semilocal method, also from one random shake, which found nothing lower by over 0.02 eV.", "method": {"r²SCAN+rVV10": "Plane-wave PAW in our DFT code, with a cutoff of 450 eV (the middle of a smooth one), 2 × 2 k-points centred on Γ, Gaussian smearing of 0.01 eV extrapolated to zero, and a dipole correction. Spin is collinear, with a free moment. Each site and saddle is converged to 0.03 eV/Å on DFT's own forces, and each saddle's DFT curvature along its path is negative or nearly zero, unless a doubt says otherwise. Forces had an SCF tolerance of 1e-6 eV an atom, which is looser than the default. Each energy had the default, and the program's search for lower electronic states.", "rev-vdW-DF2": "Converged in the same way at its own lattice constant (+0.8%), with a cutoff of 420 eV. Its points began at r²SCAN+rVV10's, and it had no search of its own for other sites or paths.", "PBEsol": "Converged in the same way at its own lattice constant (-0.3%), with a cutoff of 420 eV. Its points began at r²SCAN+rVV10's, and it had no search of its own for other sites or paths.", "HSE06+D3(BJ)": "Single points on r²SCAN+rVV10's structures, at 420 eV, with the search for lower electronic states. D3 has its published weights, under which its coefficients can jump along a path, so the barriers are HSE06's without it. Only each route's highest saddle was repeated.", "search": "The learned potential PET-MAD-S v1.6.0 and then PET-OMat-S v1.0.0, corrected to this case's 21 r²SCAN+rVV10 points, proposed the structures. From 8 unlike places it found 2 sites and traced 2 paths between sites. Exchange with the surface's atoms isn't covered. Every energy here is DFT's, but which sites a saddle joins, and the stability of each point in other directions, rest on that corrected potential.", "left_out": "The energies have no zero-point or thermal part, and no spin–orbit coupling. The cell is neutral, and the surface has no defects but those named."}, "known_errors": ["Against 87 measured barriers on flat faces, mostly of metals, r²SCAN+rVV10's median error is 26% (0.08 eV), more often too high than too low, which misses our mark of 20%. Between cases that share an adatom or a substrate and differ by over 0.1 eV, it has the right order in 169 of 186 pairs, with a mean error of 47% of the mean difference. The measurements have errors too, and those of different laboratories sometimes differ severalfold. Only 9 of them aren't on metals (Ge(001), Si(001), TiO2(110), graphene), and there the median error is 31% (0.09 eV), or 26% in PBEsol.", "Against 26 measured adsorption energies of metal atoms, nearly all on metals, r²SCAN+rVV10's median error is 26% (0.53 eV; always guessing the measured median gives 15%), and it binds too strongly in 21. That misses our mark of 10%.", "A harder search from other starts, begun on another potential, was made for 10 random cases of this sort. It changed 1 of 8 barriers by over 0.03 eV (+0.03 eV), and 1 more had a value in only one of the searches. Rearranged structures are only met by chance, and it met one over 0.1 eV below the usual search's lowest in none of those cases. In one its lowest site was 0.4 eV (15%) higher.", "In 5 random cases on sheets, a wider cell changed barriers by a mean of 0.01 eV (2% of their mean size) and at most 0.02 eV, and adsorption energies by a mean of 0.03 eV (1% of their mean size) and at most 0.08 eV. In 1 case the larger cell gave no barrier."], "meanings": "An adsorption energy is from the clean slab and the free atom, and is negative where the atom binds. A barrier for hopping is the highest saddle on the lowest route that was found from the adatom's lowest site to a copy of it, less that site's energy. A structure counts as rearranged, and not as a site, if an atom of the slab has left its place, or if the adatom lies over 2 Å below where it would touch the slab from above (by covalent radii).", "doubts": ["Some of these results are doubtful; see the notes after them."], "energies_eV": {"barrier for hopping, in the easiest direction": {"r²SCAN+rVV10": 0.327, "rev-vdW-DF2": 0.363, "PBEsol": 0.424, "HSE06": 0.345}, "adsorption energy": {"r²SCAN+rVV10": -2.667, "rev-vdW-DF2": -3.254, "PBEsol": -3.462, "HSE06+D3(BJ)": -2.628}}, "agreement_between_methods": ["The barrier for hopping spans 0.097 eV among these 4 methods, or 27% of their mean size.", "The adsorption energy spans 0.834 eV among these 4 methods, or 28% of their mean size.", "They agree on the sign of each energy that more than one of them gives."], "second_code": "r²SCAN+rVV10 single points in VASP, on our DFT code's structures in that functional, at 600 eV and with its own PAW datasets, put the barrier for hopping in the easiest direction at 0.325 eV. That is -0.002 eV (-1%) from our DFT code's, and VASP's largest force on a free atom is 0.04 eV/Å.", "rates_per_second": {"about": "At 25, 100, 250 and 400 °C, for crossing one copy of that saddle from the site that its barrier counts from, by transition-state theory with no tunnelling or recrossing. Every method takes r²SCAN+rVV10's prefactors, which treat the adatom alone, on a held slab, as a quantum harmonic oscillator. The prefactors haven't been checked against measurements, and an error of 0.1 eV in a barrier changes a rate 49-fold at 25 °C and 5.6-fold at 400 °C.", "hopping, in the easiest direction": {"prefactor": "6.1e12, 6.1e12, 6.0e12, 6.0e12 (from vibrations of 6.3, 6.3 and 8.3 THz at the site, and 6.5 and 8.6 THz across the saddle)", "r²SCAN+rVV10": "1.8e7, 2.3e8, 4.2e9, 2.1e10", "rev-vdW-DF2": "4.5e6, 7.6e7, 1.9e9, 1.1e10", "PBEsol": "4.2e5, 1.1e7, 4.9e8, 4.0e9", "HSE06": "9.0e6, 1.3e8, 2.8e9, 1.6e10", "fastest_over_slowest": "44, 20, 8.6, 5.3"}}, "routes_in_r²SCAN+rVV10": {"barrier for hopping, in the easiest direction": "Routes of this height span the whole plane. On the corrected potential one of them has 2 moves, of 2.1 and 2.1 Å, and advances by (-1.8, 3.2) Å."}, "sites_and_saddles_in_r²SCAN+rVV10": {"lowest site": {"place": "the site above a chalcogen of the lower plane", "nearest_neighbours_A": "3 S at 2.35", "height_over_the_clean_slab's_outermost_atom_A": 1.33, "most_displaced_atom_of_the_slab": "S, by 0.15 Å", "adatom's_Bader_charge_e": 1.2, "adatom's_Hirshfeld_moment_muB": 0.1, "cell's_moment_muB": 1.0, "highest_filled_and_lowest_empty_level_at_the_sampled_k_points_from_the_vacuum_eV": {"HSE06+D3(BJ)": [-5.01, -4.91]}, "atoms_around_the_adatom_A": "Si 0.00 0.00 0.00; S 0.00 1.98 -1.26; S 1.72 -0.99 -1.26; S -1.72 -0.99 -1.26; Sn 0.00 -2.15 -2.87; Sn 1.86 1.08 -2.87; Sn -1.86 1.08 -2.87"}, "saddle of the hop": {"energy_over_the_lowest_site_eV": 0.327, "place": "0.6 Å from the site above Sn", "nearest_neighbours_A": "2 S at 2.26", "height_over_the_clean_slab's_outermost_atom_A": 1.41, "most_displaced_atom_of_the_slab": "Sn, by 0.37 Å", "adatom's_Bader_charge_e": 1.12, "adatom's_Hirshfeld_moment_muB": 0.23, "cell's_moment_muB": 1.0, "adatom's_rough_share_of_the_motion_along_the_path": 0.88, "atoms_around_the_adatom_A": "Si 0.00 0.00 0.00; S 1.25 1.26 -1.40; S -0.46 -1.72 -1.40; S -2.23 1.28 -1.49; Sn -0.56 0.32 -3.25; S 3.16 -1.82 -1.37"}, "other site 1": {"energy_over_the_lowest_site_eV": 0.149, "nearest_neighbours_A": "3 S at 2.35", "height_over_the_clean_slab's_outermost_atom_A": 1.11, "most_displaced_atom_of_the_slab": "Sn, by 0.73 Å", "adatom's_Bader_charge_e": 1.24, "adatom's_Hirshfeld_moment_muB": 0.0, "highest_filled_and_lowest_empty_level_at_the_sampled_k_points_from_the_vacuum_eV": {"r²SCAN+rVV10": [-5.46, -5.18]}, "atoms_around_the_adatom_A": "Si 0.00 0.00 0.00; S -1.79 1.03 -1.12; S 0.00 -2.06 -1.12; S 1.79 1.03 -1.12; Sn 0.00 0.00 -3.30; S 0.00 4.21 -1.10; S 3.65 -2.10 -1.10; S -3.65 -2.11 -1.10"}}, "clean_surface": {"band_edges_on_a_Γ_centred_3x3_mesh_from_the_vacuum_eV": {"r²SCAN+rVV10": [-7.12, -5.16], "HSE06+D3(BJ)": [-7.41, -4.94]}, "the_same_at_the_k_points_of_the_adatom's_runs,_which_can_miss_the_edges": {"r²SCAN+rVV10": [-7.12, -5.16], "HSE06+D3(BJ)": [-7.41, -4.94]}}, "free_atom": {"moment_muB": {"r²SCAN+rVV10": 2.0, "rev-vdW-DF2": 2.0, "PBEsol": 2.0, "HSE06+D3(BJ)": 2.0}}, "notes_on_the_results": {"doubts": ["In r²SCAN+rVV10 the lowest site and saddle of the hop have partly filled or nearly touching levels, so the energy and moment there may depend on the cell and the k-mesh, and no polaron was sought.", "In HSE06+D3(BJ) the saddle of the hop has partly filled or nearly touching levels, so the energy and moment there may depend on the cell and the k-mesh, and no polaron was sought."]}, "run_times": ["r²SCAN+rVV10 scan of a sheet's lattice constant in our DFT code (3 atoms): 14 s on 8 vCPUs (AMD EPYC).", "r²SCAN+rVV10 relaxation of a clean slab in our DFT code (48 atoms): 58 s on 16 vCPUs (AMD EPYC).", "search for sites and paths on the learned potential PET-MAD-S v1.6.0 (49 atoms): 75 s on 8 vCPUs (AMD EPYC).", "r²SCAN+rVV10 single points that steer the search in our DFT code, 5 runs (49 atoms): 41 to 95 s each on 16 vCPUs (AMD EPYC).", "search for sites and paths on the learned potential PET-OMat-S v1.0.0, corrected to the DFT points so far, 4 runs (49 atoms): 54 to 116 s each on 8 vCPUs (AMD EPYC, Intel Xeon).", "r²SCAN+rVV10 points that settle a minimum, and its search for lower states, in our DFT code, 2 runs (49 atoms): 168 to 226 s each on 16 vCPUs (AMD EPYC).", "r²SCAN+rVV10 points that settle a saddle, and its search for lower states, in our DFT code (49 atoms): 210 s on 16 vCPUs (AMD EPYC).", "r²SCAN+rVV10 single point of a clean slab, with the search for lower states, in our DFT code (48 atoms): 44 s on 16 vCPUs (AMD EPYC).", "r²SCAN+rVV10 states of a free atom in our DFT code (1 atoms): 172 s on 8 vCPUs (AMD EPYC).", "r²SCAN+rVV10 single point of a clean slab, for its band edges, in our DFT code (48 atoms): 8 s on one H200.", "r²SCAN+rVV10 single points for the adatom's vibrations in our DFT code, 2 runs (49 atoms): 125 to 141 s each on 16 vCPUs (AMD EPYC).", "rev-vdW-DF2 scan of a sheet's lattice constant in our DFT code (3 atoms): 21 s on 8 vCPUs (AMD EPYC).", "rev-vdW-DF2 relaxation of a clean slab in our DFT code, 2 runs (48 atoms): 14 to 67 s each on 16 vCPUs (AMD EPYC).", "rev-vdW-DF2 single point of a clean slab, with the search for lower states, in our DFT code (48 atoms): 38 s on 16 vCPUs (AMD EPYC).", "rev-vdW-DF2 states of a free atom in our DFT code (1 atoms): 184 s on 8 vCPUs (AMD EPYC).", "rev-vdW-DF2 points that settle a minimum, and its search for lower states, in our DFT code, 2 runs (49 atoms): 78 to 172 s each on 16 vCPUs (AMD EPYC).", "rev-vdW-DF2 points that settle a saddle, and its search for lower states, in our DFT code (49 atoms): 156 s on 16 vCPUs (AMD EPYC).", "PBEsol scan of a sheet's lattice constant in our DFT code (3 atoms): 15 s on 8 vCPUs (AMD EPYC).", "PBEsol relaxation of a clean slab in our DFT code, 2 runs (48 atoms): 8 to 37 s each on 16 vCPUs (AMD EPYC).", "PBEsol single point of a clean slab, with the search for lower states, in our DFT code (48 atoms): 32 s on 16 vCPUs (AMD EPYC).", "PBEsol states of a free atom in our DFT code (1 atoms): 39 s on 8 vCPUs (AMD EPYC).", "PBEsol points that settle a minimum, and its search for lower states, in our DFT code, 2 runs (49 atoms): 69 to 137 s each on 16 vCPUs (AMD EPYC).", "PBEsol points that settle a saddle, and its search for lower states, in our DFT code (49 atoms): 114 s on 16 vCPUs (AMD EPYC).", "HSE06+D3(BJ) single point of a clean slab, with the search for lower states, in our DFT code (48 atoms): 22 s on one H200.", "HSE06+D3(BJ) states of a free atom in our DFT code (1 atoms): 82 s on 8 vCPUs (AMD EPYC).", "HSE06+D3(BJ) single point of a clean slab, for its band edges, in our DFT code (48 atoms): 8 s on one H200.", "HSE06+D3(BJ) single points, with the search for lower states, in our DFT code (49 atoms): 53 s on one H200."]}